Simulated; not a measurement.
{"film": "amorphous Ga₂O₃", "guest": "Li", "method": "Plane-wave PAW DFT in our DFT code, at Γ, in fixed periodic cells with one added atom of the guest. Many starts were proposed by a learned potential, and r²SCAN found every structure here, with a cutoff of 330 eV, coarse grids and a held total spin. Energies are single points at those structures, with a free spin and the program's search for lower electronic states, in r²SCAN, r²SCAN+rVV10 and PBEsol at 570 eV, and in HSE06 and DD-PBE0 at 510 eV. (The cutoffs are smooth, and the program's warnings quote their upper ends, 10% higher.) Another method may prefer another site, spin or path than r²SCAN's. DD-PBE0 is PBE0 with 1/ε∞ of exact exchange, here 0.29. A full shell with a wide gap was tested for a magnetic state only in r²SCAN. There is no spin–orbit coupling, and no thermal or zero-point term. A cell's highest filled and lowest empty Kohn–Sham levels are given where they lie at the guest, shifted for its images, which can put them outside the gap.", "cells": "The film is modelled by 6 periodic cells, with no surface, which were chosen from 8 for a low energy and a wide gap. First the learned potential PET-MAD-S 1.6 quenched them from the melt at a median rate of about 50 K/ps, with springs to keep hot anions from pairing. r²SCAN, in an earlier build of our DFT code, then aged each by keeping whichever of over 100 local disturbances lowered it, and r²SCAN+rVV10 relaxed it to zero stress. This record uses 2 of them.", "check_against_measurements": "We found no measured energy of solution or charge level to check these against. Ten ions' bonds in silica, two silicate glasses and As₂Se₃ were a mean of 3.7% from those in X-ray absorption, and mostly too long, which missed our mark of 3%. The measured ions have compensating charges nearby, which these lack, and six are in a glass of another composition.", "known_errors": "Cells scatter by a median 0.14 eV, and in 10 trials another seed's first search moved the stablest energy by a mean of 0.15 eV (each about 6% of a typical one), and at worst by 0.65 eV. In cells four times as large, 9 energies at charge +1 moved by a mean of 0.02 eV (about 1%), 16 at +2 by 0.10 eV (2%), and 10 at higher charges by 0.25 eV (5%), and at worst by 0.53 eV. About a tenth of charged sites have a potential that is centred away from the guest, and can be further off. VASP's r²SCAN, at the same structures, differed from 21 energies of solution by a mean of 0.04 eV (1.5%). A search twice as hard found a site over 0.1 eV lower for 16 of 81 charges, and ended that much higher for 3. Real films have rarer and deeper sites, and other defects, than a few small cells do, and their density may differ.", "film_alone": {"atoms_in_a_cell": {"Ga": 42, "O": 63}, "density_g_per_cm3": 5.33, "r²SCAN_permittivity_at_Γ_as_a_median_of_three_cells": {"static": 11.27, "optical": 3.47}, "gap_at_Γ_eV": {"r²SCAN": 2.6, "r²SCAN+rVV10": 2.55, "PBEsol": 1.95, "HSE06": 3.78, "DD-PBE0": 4.93}}, "definitions": "An energy of solution is that of moving one atom from its own crystal (bcc Li, relaxed in each semilocal method on a dense mesh), or from the vacuum, to the lowest site found in a cell. Any electrons go to or from the middle of that method's gap. A real contact sets another Fermi level, and each eV higher adds the charge × 1 eV, so a negative energy needn't mean that the metal dissolves. A charge is the whole cell's, and needn't be the guest's oxidation state. Its images are corrected by Kumagai and Oba's scheme. Charges from 0 to +1 were tried. A learned potential relaxed over 100 starts in a cell, in its voids and its bonds, and at each charge r²SCAN relaxed the lowest few and some others. The guest replaces no atom, so a slow reaction with the film could end lower. A charge has values only if r²SCAN leaves no loose electron, hole or spin in the film in at least half of the cells, though the film's own bonds may take up or give a pair of electrons. A level under 0 or over the gap lies in a band. Two of the film's atoms count as bonded up to 0.33 Å over their covalent radii's sum, unless both are Si, Ge, B or P and they share two or more N, O or C neighbours. A bond is listed as broken or made only if their distance also changes by over 0.5 Å, and a metal's contacts with metals, Si or Ge aren't listed.", "stablest_charge_at_mid-gap": {"r²SCAN": "+1", "r²SCAN+rVV10": "+1", "PBEsol": "+1", "HSE06": "+1", "DD-PBE0": "+1"}, "its_mean_energy_of_solution_eV": {"from_its_crystal": {"r²SCAN": -3.52, "r²SCAN+rVV10": -3.6, "PBEsol": -3.45}, "from_the_free_atom": {"r²SCAN": -5.09, "r²SCAN+rVV10": -5.22, "PBEsol": -5.13, "HSE06": -5.24, "DD-PBE0": -5.33}}, "references'_moments_μB": {"the_free_atom": 1.0}, "methods_agree_on": {"the_sign_from_its_crystal": true, "the_sign_from_the_free_atom": true}, "by_charge": {"+1": {"mean_from_its_crystal_eV": {"r²SCAN": -3.52, "r²SCAN+rVV10": -3.6, "PBEsol": -3.45}, "mean_from_the_free_atom_eV": {"r²SCAN": -5.09, "r²SCAN+rVV10": -5.22, "PBEsol": -5.13, "HSE06": -5.24, "DD-PBE0": -5.33}, "r²SCAN_lowest_sites": {"cell 1": {"from_its_crystal_eV": -3.74, "charge_correction_in_that_eV": 0.1, "film's_bonds_changed": {"broken": {"Ga–O": 2}, "made": {"Ga–O": 2}}, "neighbours_Å": "O 1.96, O 1.99, O 2.15, O 2.24", "guest's_Bader_charge_e": 0.91, "cell's_moment_μB": 0, "highest_filled_level": {"over_the_film's_valence_edge_eV": -0.2, "share_on_the_guest": 0.01}, "atoms_within_3.6_Å_of_the_guest_xyz": "O 1.80 0.42 0.64; O -0.19 0.03 -1.98; O -0.17 -1.69 1.31; O -0.64 1.21 1.77; Ga 1.69 -1.09 1.77; Ga 1.27 1.73 1.81; O -1.07 -2.80 -0.99; Ga -1.74 -0.65 -2.71; Ga 1.39 -0.52 -2.94; O 0.33 2.85 -1.66; Ga -2.45 1.53 1.84; O 1.30 0.21 3.17; Ga -0.64 0.12 3.39; Ga -2.01 -2.10 2.01; Ga -0.14 -3.50 0.61; O -3.43 0.91 0.31"}, "cell 2": {"from_its_crystal_eV": -3.29, "charge_correction_in_that_eV": 0.16, "film's_bonds_changed": "none", "neighbours_Å": "O 1.82, O 1.88, O 2.01, O 2.18", "guest's_Bader_charge_e": 0.89, "cell's_moment_μB": 0, "atoms_within_3.6_Å_of_the_guest_xyz": "O -1.67 -0.12 0.73; O 1.28 -1.24 -0.59; O -0.04 1.14 -1.65; O 1.53 0.46 1.49; Ga 2.61 0.05 -0.26; Ga -2.54 -0.89 -0.65; Ga -1.73 1.96 -1.34; Ga 0.81 -0.82 2.70; Ga 1.12 2.57 -0.90; O -0.57 2.91 -0.05; O 0.56 -2.49 1.92; O -2.55 0.27 -2.06; Ga 1.54 -2.96 0.18; O 2.72 1.63 -1.15; O -1.92 -2.64 -0.91; Ga -2.58 -0.03 2.33; Ga 0.31 0.74 -3.43; Ga 1.69 2.16 2.22"}}}}, "charges_with_no_value": {"0": "In r²SCAN an electron lies in the film, away from the guest, in most or all of the cells."}, "run_times": ["the guest's starting places, by geometry alone, 2 runs: 6 to 10 s each on 4 vCPUs (AMD EPYC).", "relaxations with a learned potential, and not DFT, 8 runs (106 atoms): 9 to 20 s each on one shared H100.", "relaxations at each charge, in r²SCAN at the searches' cutoff, in our DFT code, 2 runs (106 atoms): 418 to 496 s each on 8 vCPUs (AMD EPYC).", "single points in r²SCAN, then r²SCAN+rVV10, then PBEsol, with the search for lower states, in our DFT code, 4 runs (105 to 106 atoms): 54 to 91 s each on 8 vCPUs (AMD EPYC, Intel Xeon).", "single points in HSE06, then DD-PBE0, with the search for lower states, in our DFT code, 3 runs (105 to 106 atoms): 13 to 15 s each on one H200.", "single points in HSE06, then DD-PBE0, with the search for lower states, in our DFT code (106 atoms): 138 s on 16 vCPUs (AMD EPYC).", "relaxations of the film with the guest taken out, in r²SCAN at the searches' cutoff, in our DFT code, 2 runs (105 atoms): 35 to 67 s each on 4 vCPUs (AMD EPYC, Intel Xeon).", "single points in r²SCAN, with the search for lower states, in our DFT code (105 atoms): 58 s on 8 vCPUs (AMD EPYC).", "the free atom in r²SCAN, in our DFT code (1 atoms): 29 s on 8 vCPUs (AMD EPYC).", "the free atom in r²SCAN+rVV10, in our DFT code (1 atoms): 35 s on 8 vCPUs (AMD EPYC).", "the free atom in PBEsol, in our DFT code (1 atoms): 17 s on 8 vCPUs (AMD EPYC).", "the free atom in HSE06, in our DFT code (1 atoms): 22 s on 8 vCPUs (AMD EPYC).", "the free atom in DD-PBE0, in our DFT code (1 atoms): 32 s on 8 vCPUs (AMD EPYC).", "the guest's own crystal, relaxed in r²SCAN, in our DFT code (1 atoms): 8 s on 8 vCPUs (AMD EPYC).", "the guest's own crystal, relaxed in r²SCAN+rVV10, in our DFT code (1 atoms): 10 s on 8 vCPUs (AMD EPYC).", "the guest's own crystal, relaxed in PBEsol, in our DFT code (1 atoms): 7 s on 8 vCPUs (AMD EPYC)."]}